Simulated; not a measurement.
{"formula": "Ac2SF4", "space_group": "R-3m", "property": "spin–orbit splittings at the band edges", "method": {"name": "r²SCAN with spin–orbit coupling", "program": "dft", "known_error": "In our tests on 11 semiconductors with no atom heavier than tellurium, r²SCAN's split-off energies were typically 5% under the measured ones (in Carrier and Wei, arXiv:cond-mat/0403409), while its gaps are usually too narrow, and its spin splittings have had only one test against measurement (Sakano et al., arXiv:1205.3005)."}, "notes": ["The bands, and so the gap, were made self-consistent with spin–orbit coupling, with no atom moved.", "The crystal has an inversion, which with time reversal keeps every level twofold, so no band's spins are split.", "Coordinates of k are in the reciprocal axes of the conventional cell.", "The remaining notes are on the crystal's structure and ground state.", "The gap of a halide in r²SCAN is typically 25 to 35% too narrow, by our tests."], "values": {"r²SCAN_gap_without_the_coupling_eV": 4.71, "r²SCAN_gap_with_the_coupling_eV": 4.62, "valence_top_at": "zone-boundary point k = (0, 0, 1.5)", "conduction_bottom_at": "zone-boundary point k = (0, 0, 1.5)", "valence_spin_splitting_meV": 0, "valence_spin_splitting_coefficient_α_eV_Å": 0, "conduction_spin_splitting_meV": 0, "conduction_spin_splitting_coefficient_α_eV_Å": 0}, "structure": {"cell": {"a": 4.302, "c": 23.337}, "sites": [["Ac", "6c", 0, 0, 0.2457], ["S", "3a", 0, 0, 0], ["F", "6c", 0, 0, 0.138], ["F", "6c", 0, 0, 0.4295]], "relaxed_in": "r²SCAN", "starting_structure": "a calculated one from the Alexandria database"}, "ground_state": {"method": "r²SCAN", "program": "dft", "energy_above_hull_meV_per_atom": 0, "magnetic_order": "none"}, "notes_on_the_results": {"notes": ["Without the coupling, neither edge is a threefold level that lies clear of the other bands, so no split-off energy is given."]}, "run_times": {"this_property": ["r²SCAN+SOC single point with band energies (7 atoms, 81 k-points, with a search for the band edges over many further k-points): 21 s on 16 vCPUs (AMD EPYC)."]}}